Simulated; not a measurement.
{"formula": "MgCdTe2", "space_group": "P-4m2", "property": "second-order optical susceptibility", "method": {"name": "r²SCAN perturbation theory to third order, for the electrons at low frequency with the ions held, on the structure from r²SCAN+rVV10", "program": "The DFT code, with our own scripts for the figures over directions", "known_error": "In our tests on 17 crystals with gaps over 1.5 eV in r²SCAN, a main entry was typically 15% from the one measured with infrared light and at worst 3 times it, in NaNO₂, and small entries were far rougher."}, "notes": ["The response has local fields but no excitons, and keeps r²SCAN's own gap, which is about 2.1 eV on its k-mesh, though a mesh can miss the band edges.", "d is half of χ⁽²⁾, in Voigt's notation with x, y and z along a, b and c. Symmetry, and Kleinman's at low frequency, gives the entries that aren't listed, and all change sign in the inverted crystal.", "A powder's d is Kurtz and Perry's root mean square over orientations, which ignores phase matching. The largest d is a size, without its sign.", "A direction in square brackets is a lattice vector's.", "The values leave out spin–orbit coupling.", "The remaining notes are on the crystal's structure and ground state.", "The gap in r²SCAN+rVV10 is typically 20 to 30% too narrow, by our tests.", "With spin–orbit coupling a gap in r²SCAN+rVV10 is usually too narrow, so it needn't be nearer the real one than the gap without."], "structure": {"cell": {"a": 4.589, "c": 6.454}, "sites": [["Mg", "1a", 0, 0, 0], ["Cd", "1c", 0.5, 0.5, 0.5], ["Te", "2g", 0, 0.5, 0.2445]], "relaxed_in": "r²SCAN+rVV10", "starting_structure": "a calculated one from the Materials Project"}, "values": {"powder_d_pm_per_V": 23.7, "largest_d_with_pump_and_harmonic_polarised_alike_pm_per_V": 32.4, "light_polarised_for_that_d": "along [201]", "d_pm_per_V": {"d31": -28.1}, "refractive_indices_for_light_polarised": {"across c": 2.464, "along c": 2.448}, "miller_ratio_pm_per_V": 0.185}, "ground_state": {"method": "r²SCAN+rVV10", "program": "dft", "energy_above_hull_meV_per_atom": 3, "magnetic_order": "none"}, "notes_on_the_results": {"notes": ["Miller's ratio is the powder's d over the cube of the mean linear susceptibility. The run bounds its own numerical error at 0.01 pm/V in an entry of d."]}, "run_times": {"this_property": ["r²SCAN DFPT Raman tensors and χ⁽²⁾ with their ground state (4 atoms, 100 k-points, 567-point k-mesh for the density and further k-points of its own for the field's response): 63 s on 16 vCPUs (AMD EPYC)."]}}